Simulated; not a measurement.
{"formula": "Cd2NiPaO6", "space_group": "C2/m", "property": "relaxed structure and formation energy", "method": {"name": "r²SCAN+U (U = 2.4 eV on Ni)", "program": "dft", "known_error": "On oxides and halides with a U in our tests, it missed measured formation enthalpies by 0.03 eV per atom and volumes by 1% on average."}, "notes": ["A learned potential took the relaxation's first steps, and DFT finished it. No distortion of lower symmetry was looked for, except any that an order of spins or orbitals brings, so the crystal may be unstable against one.", "The values with spin–orbit coupling rest on a further run, with no atom moved and the spins started along c. All the others leave it out. With Pa to Cm we haven't tested the coupling's effect on the formation energy against measurement, and it can differ much between functionals and between programs.", "The hull is built from a list of measured and predicted phases of these elements, in the same method. Most of those were relaxed by a learned potential and then loosely by DFT, which in a few left the potential's cell as it was.", "The energies of the metals with a U, and of O₂, F₂ and Cl₂, each have a shift that is fitted to measured formation enthalpies.", "A label such as O1 counts that element's sites, in the structure's order.", "The formation energy is relative to hcp Cd, Ni's fitted energy, tetragonal Pa and O₂'s fitted energy.", "Our list of phases has no other structure of this formula, so none was compared.", "Few compounds of Pa have been made, so a missing competing phase is likelier than usual.", "Protactinium has no stable isotope, so this crystal is radioactive.", "In our tests on oxides, the gap in r²SCAN with a U missed measured ones by 0.5 eV on average, and was about as often too wide as too narrow.", "r²SCAN+U can choose the wrong magnetic order, or give one to a crystal that really has none."], "caution": "Some of these results are doubtful; see the notes after them.", "values": {"formation_energy_eV_per_atom": -2.078, "energy_above_hull_meV_per_atom": 114, "band_gap_eV": 0.7, "gap_is_direct": false, "least_direct_gap_eV": 0.89, "density_g_per_cm3": 8.06, "volume_Å3_per_atom": 12.58, "magnetic_order": "ferromagnetic", "kind_of_order_is_decided_in_this_method": false, "net_moment_μB_per_formula_unit": 1.0, "formation_energy_with_spin_orbit_eV_per_atom": -2.09, "band_gap_with_spin_orbit_eV": 0.66, "dimensions_of_bonding": 3, "is_polar": false, "nearest_neighbours_Å": {"Ni–O": 1.88, "Pa–O": 2.1, "Cd–O": 2.17}, "neighbours": {"Cd": "7 O (5 at 2.17 to 2.38 and 2 at 2.98 Å) [3 more O at 3.27 Å]", "Ni": "6 O (4 at 1.88 and 2 at 2.26 Å) [NiO₆ octahedron, uneven bonds]", "Pa": "6 O (2 at 2.10 and 4 at 2.21 Å) [PaO₆ octahedron, angles 86 to 94°]", "O1": "1 Pa at 2.10 Å, 3 Cd (1 at 2.17 and 2 at 2.98 Å) and 1 Ni at 2.26 Å", "O2": "1 Ni at 1.88 Å, 1 Pa at 2.21 Å and 2 Cd at 2.33 and 2.38 Å"}, "shortest_distances_of_other_pairs_Å": {"Cd–Ni": 3.18, "Cd–Pa": 3.33, "Cd–Cd": 3.67, "Ni–Pa": 3.92}, "lowest_mixture_of_other_formulas": [{"formula": "CdPa2O6", "space_group": "Immm", "share_of_atoms": 0.45, "formation_energy_eV_per_atom": -3.429, "structure_is_by_analogy": true}, {"formula": "CdO", "space_group": "Fm-3m", "share_of_atoms": 0.3, "formation_energy_eV_per_atom": -1.331, "structure_is_from": "the Materials Project"}, {"formula": "Ni7O8", "space_group": "Fm-3m", "share_of_atoms": 0.214, "formation_energy_eV_per_atom": -1.166, "structure_is_from": "our own calculations"}, {"formula": "O2", "share_of_atoms": 0.036}], "energy_above_that_mixture_meV_per_atom": 114}, "structure": {"cell": {"a": 9.585, "b": 5.651, "c": 5.438, "beta": 121.33}, "sites": [["Cd", "4i", 0.253, 0, 0.788], ["Ni", "2a", 0, 0, 0], ["Pa", "2d", 0, 0.5, 0.5], ["O", "4i", 0.2551, 0, 0.3916], ["O", "8j", 0.0704, 0.2329, 0.8416]], "relaxed_in": "r²SCAN+U (U = 2.4 eV on Ni)", "before_relaxation": {"source": "a calculated one from the Alexandria database", "space_group": "C2/m", "cell": {"a": 9.739, "b": 5.726, "c": 5.48, "beta": 121.19}, "sites": [["Cd", "4i", 0.2524, 0, 0.7883], ["Ni", "2a", 0, 0, 0], ["Pa", "2d", 0, 0.5, 0.5], ["O", "4i", 0.2589, 0, 0.3949], ["O", "8j", 0.07, 0.2333, 0.8395]]}}, "notes_on_the_results": {"notes": ["Through its 7 O, Cd shares edges with 4 Cd, 3 Ni and 3 Pa, and corners with 2 Cd, 1 Ni and 1 Pa. Through its 6 O, Ni shares edges with 6 Cd, and corners with 2 Cd and 6 Pa. Through its 6 O, Pa shares edges with 6 Cd, and corners with 2 Cd and 6 Ni.", "The magnetic order is undecided, since the lowest states are too close to rank with confidence.", "The gap depends on the order: in r²SCAN+U and on the same k-points, another state, with opposed spins and no net moment, has a gap that is 0.38 eV wider.", "Occupations of the d shells' natural orbitals, out of 1 for each spin, with U = 2.4 eV on Ni: Ni, majority 1.00 × 2, 0.99 × 2, 0.60 and minority 1.00 × 2, 0.99, 0.36, 0.19.", "The electrons with a U may settle in several states, and this is the lowest that a search found in this cell.", "The band gap is indirect, from the zone-boundary point k = (1, 0, −0.5) to a point near k = (1, 0.46, −0.5). Both edges of the gap belong to the majority spin. The least direct gap within one spin lies at a point near k = (1, 0.15, −0.5). Here k is in the reciprocal axes of the conventional cell."]}, "run_times": {"relaxation_and_ground_state": ["The learned potential PET-OMat, first guess at the structure, which DFT may not use (10 atoms): 10 s on 4 vCPUs (Intel Xeon).", "r²SCAN+U single point, 12 runs (10 atoms): from 27 s (48 k-points, spin-polarised, light settings) to 98 s (4×4×4 k-mesh, spin-polarised) on 4 vCPUs (Intel Xeon), summing to 11 min.", "r²SCAN+U single point, 8 runs (spin-polarised): from 11 s (20 atoms, 60 k-points, light settings) to 2.0 min (20 atoms, 192 k-points) on 16 vCPUs (Intel Xeon), summing to 5.2 min.", "r²SCAN+U search for the lowest filling of the orbitals, 3 runs (10 atoms, 3×3×3 k-mesh, spin-polarised, light settings): 21 s to 1.8 min each on 4 vCPUs (Intel Xeon), summing to 2.6 min.", "r²SCAN+U relaxation (10 atoms, 150 k-points, spin-polarised, 8 steps): 1.9 min on 16 vCPUs (Intel Xeon).", "r²SCAN+U single point with band energies, 3 runs (10 atoms, 384 k-points, spin-polarised): from 41 s (bands at 272 k-points) to 43 s (bands at 55 k-points) on 16 vCPUs (Intel Xeon), summing to 2.1 min.", "r²SCAN+U single point with band energies (10 atoms, 105 k-points, bands at 16 k-points, spin-polarised): 1.9 min on 4 vCPUs (Intel Xeon).", "r²SCAN+U+SOC single point with band energies (10 atoms, 105 k-points, bands at 16 k-points): 38 s on 16 vCPUs (AMD EPYC).", "Together these used 3.7 vCPU-hours."]}}